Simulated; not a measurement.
{"material": "amorphous Al₀.₇P₀.₃O₁.₈ on GaN", "family": "amorphous insulators on GaN and silicon carbide", "design": {"channel": "GaN", "host": "Al", "guest": "P", "share": 0.3, "nitrogen": 0}, "what": "one periodic stack of amorphous Al₀.₇P₀.₃O₁.₈ and GaN(0001), with two interfaces", "formula": "Al31Ga120H18N120O88P13", "method": "Quenched from the melt with the learned potential PET-MAD, and partly relaxed in r²SCAN with the channel's inner planes held. The barriers use this stack's line-up, HSE06 edges for the channel, and dielectric-dependent PBE0 edges for the vibrating glass. The channel is two mirrored halves, whose backs are capped with hydrogen and face each other across a gap.", "check_against_measurements": {"summary": "Barriers for holes were compared with 18 photoemission values from three groups, mostly of simple oxides on GaN. A change of insulator within one group's values was 0.63 eV off, against 1.03 eV for predicting no change, but among the metal oxides alone it was hardly better than predicting no change. Barriers for electrons failed the same check (1.6 eV off, no better than no change), and oxynitrides, the interface's own dipole and the other properties are unchecked.", "properties": {"barrier for holes": {"bar": "missed, with an error in a change of 0.63 eV, where 0.5 was allowed and predicting no change gives 1.03", "least_change_taken_as_resolved": "0.65 eV"}}, "failed": {"barrier for electrons": "an error in a change of 1.63 eV, against a bar of 0.50 and 1.60 for predicting no change"}}, "caveats": ["The hybrid's gaps of these glasses can miss those of real films by about 2 eV either way. Silica's is 9.9 eV against a measured 8.9 (Afanas'ev and Stesmans, 2000), and MgO's barriers on GaN are 2.3 eV for holes and 0.1 for electrons, against a measured 1.2 and 2.8 (Supardan and colleagues, 2019)."], "caution": "Some of these results are doubtful; see the notes after them.", "against_photoemission": "This very pair wasn't compared. In the check's Al₂O₃ on GaN, the insulator's conduction edge over the channel's valence edge is 0.13 eV above the median of 3 series of measurements (whose values span 0.8 eV), and the barrier for holes is within 0.1 eV of the median of 2 series of measurements (whose values span 0.8 eV). This design may miss by another amount.", "quench_ps": 13.8, "barriers_ev": {"electrons": 2.516, "holes": 2.922}, "r2scan_gap_at_one_k_point_ev": 1.213, "largest_force_left_ev_angstrom": 0.106, "structure_from_learned_potential": {"lattice_angstrom": [[9.567, 5.524, 0.0], [-9.567, 5.524, 0.0], [0.0, 0.0, 46.817]], "sites_fractional": [["Ga", 0.0043, 0.5039, 0.5924], ["Ga", 0.1684, 0.8389, 0.6013], ["Ga", 0.0047, 0.0009, 0.5992], ["Ga", 0.1724, 0.3365, 0.6027], ["Ga", 0.3366, 0.6676, 0.5985], ["Ga", 0.3373, 0.1681, 0.5994], ["Ga", 0.5004, 0.5026, 0.5982], ["Ga", 0.67, 0.8361, 0.5987], ["Ga", 0.5041, 0.0011, 0.604], ["Ga", 0.6732, 0.3425, 0.6024], ["Ga", 0.839, 0.6778, 0.5963], ["Ga", 0.8338, 0.1639, 0.5994], ["N", 0.1696, 0.672, 0.5853], ["N", 0.3405, 0.0019, 0.587], ["N", 0.1713, 0.1708, 0.5862], ["N", 0.3291, 0.4983, 0.5849], ["N", 0.5013, 0.8361, 0.5859], ["N", 0.5065, 0.3363, 0.5862], ["N", 0.6686, 0.6698, 0.5841], ["N", 0.8373, 0.0012, 0.5847], ["N", 0.6701, 0.1733, 0.5879], ["N", 0.8365, 0.5048, 0.5856], ["N", 0.0062, 0.8397, 0.5837], ["N", 0.0018, 0.334, 0.5866], ["Ga", 0.1688, 0.6697, 0.5433], ["Ga", 0.335, 0.0002, 0.5451], ["Ga", 0.1675, 0.1673, 0.5446], ["Ga", 0.332, 0.4991, 0.5439], ["Ga", 0.5004, 0.8346, 0.5444], ["Ga", 0.5011, 0.3336, 0.5445], ["Ga", 0.6663, 0.6674, 0.5433], ["Ga", 0.8339, 0.9994, 0.5437], ["Ga", 0.6662, 0.1672, 0.5454], ["Ga", 0.8315, 0.4997, 0.5433], ["Ga", 0.0016, 0.835, 0.5432], ["Ga", 0.0006, 0.3313, 0.5439], ["N", 0.0, 0.5, 0.5302], ["N", 0.1667, 0.8333, 0.5302], ["N", 0.0, 0.0, 0.5302], ["N", 0.1667, 0.3333, 0.5302], ["N", 0.3333, 0.6667, 0.5302], ["N", 0.3333, 0.1667, 0.5302], ["N", 0.5, 0.5, 0.5302], ["N", 0.6667, 0.8333, 0.5302], ["N", 0.5, 0.0, 0.5302], ["N", 0.6667, 0.3333, 0.5302], ["N", 0.8333, 0.6667, 0.5302], ["N", 0.8333, 0.1667, 0.5302], ["Ga", 0.0, 0.5, 0.4884], ["Ga", 0.1667, 0.8333, 0.4884], ["Ga", 0.0, 0.0, 0.4884], ["Ga", 0.1667, 0.3333, 0.4884], ["Ga", 0.3333, 0.6667, 0.4884], ["Ga", 0.3333, 0.1667, 0.4884], ["Ga", 0.5, 0.5, 0.4884], ["Ga", 0.6667, 0.8333, 0.4884], ["Ga", 0.5, 0.0, 0.4884], ["Ga", 0.6667, 0.3333, 0.4884], ["Ga", 0.8333, 0.6667, 0.4884], ["Ga", 0.8333, 0.1667, 0.4884], ["N", 0.1667, 0.6667, 0.4747], ["N", 0.3333, 1.0, 0.4747], ["N", 0.1667, 0.1667, 0.4747], ["N", 0.3333, 0.5, 0.4747], ["N", 0.5, 0.8333, 0.4747], ["N", 0.5, 0.3333, 0.4747], ["N", 0.6667, 0.6667, 0.4747], ["N", 0.8333, 1.0, 0.4747], ["N", 0.6667, 0.1667, 0.4747], ["N", 0.8333, 0.5, 0.4747], ["N", 0.0, 0.8333, 0.4747], ["N", 1.0, 0.3333, 0.4747], ["Ga", 0.1667, 0.6667, 0.4329], ["Ga", 0.3333, 1.0, 0.4329], ["Ga", 0.1667, 0.1667, 0.4329], ["Ga", 0.3333, 0.5, 0.4329], ["Ga", 0.5, 0.8333, 0.4329], ["Ga", 0.5, 0.3333, 0.4329], ["Ga", 0.6667, 0.6667, 0.4329], ["Ga", 0.8333, 1.0, 0.4329], ["Ga", 0.6667, 0.1667, 0.4329], ["Ga", 0.8333, 0.5, 0.4329], ["Ga", 0.0, 0.8333, 0.4329], ["Ga", 1.0, 0.3333, 0.4329], ["N", 0.0, 0.5, 0.4192], ["N", 0.1667, 0.8333, 0.4192], ["N", 0.0, 0.0, 0.4192], ["N", 0.1667, 0.3333, 0.4192], ["N", 0.3333, 0.6667, 0.4192], ["N", 0.3333, 0.1667, 0.4192], ["N", 0.5, 0.5, 0.4192], ["N", 0.6667, 0.8333, 0.4192], ["N", 0.5, 0.0, 0.4192], ["N", 0.6667, 0.3333, 0.4192], ["N", 0.8333, 0.6667, 0.4192], ["N", 0.8333, 0.1667, 0.4192], ["Ga", 0.0, 0.5, 0.3774], ["Ga", 0.1667, 0.8333, 0.3774], ["Ga", 0.0, 0.0, 0.3774], ["Ga", 0.1667, 0.3333, 0.3774], ["Ga", 0.3333, 0.6667, 0.3774], ["Ga", 0.3333, 0.1667, 0.3774], ["Ga", 0.5, 0.5, 0.3774], ["Ga", 0.6667, 0.8333, 0.3774], ["Ga", 0.5, 0.0, 0.3774], ["Ga", 0.6667, 0.3333, 0.3774], ["Ga", 0.8333, 0.6667, 0.3774], ["Ga", 0.8333, 0.1667, 0.3774], ["N", 0.1667, 0.6667, 0.3637], ["N", 0.3333, 1.0, 0.3637], ["N", 0.1667, 0.1667, 0.3637], ["N", 0.3333, 0.5, 0.3637], ["N", 0.5, 0.8333, 0.3637], ["N", 0.5, 0.3333, 0.3637], ["N", 0.6667, 0.6667, 0.3637], ["N", 0.8333, 1.0, 0.3637], ["N", 0.6667, 0.1667, 0.3637], ["N", 0.8333, 0.5, 0.3637], ["N", 0.0, 0.8333, 0.3637], ["N", 1.0, 0.3333, 0.3637], ["H", 0.3333, 1.0, 0.3419], ["H", 0.1667, 0.1667, 0.3419], ["H", 0.3333, 0.5, 0.3419], ["H", 0.5, 0.8333, 0.3419], ["H", 0.6667, 0.6667, 0.3419], ["H", 0.6667, 0.1667, 0.3419], ["H", 0.8333, 0.5, 0.3419], ["H", 0.0, 0.8333, 0.3419], ["H", 1.0, 0.3333, 0.3419], ["Ga", 0.0, 0.4983, 0.9992], ["Ga", 0.1746, 0.8336, 0.0021], ["Ga", 0.0001, 0.9998, 0.0006], ["Ga", 0.1679, 0.3271, 0.9965], ["Ga", 0.3355, 0.6645, 0.0023], ["Ga", 0.3325, 0.1617, 0.9993], ["Ga", 0.505, 0.4987, 0.0017], ["Ga", 0.6635, 0.8306, 0.9989], ["Ga", 0.5105, 0.0032, 0.0001], ["Ga", 0.6843, 0.3309, 0.0043], ["Ga", 0.8322, 0.662, 0.9999], ["Ga", 0.8434, 0.1821, 0.0001], ["N", 0.171, 0.6674, 0.0149], ["N", 0.3419, 0.0023, 0.0136], ["N", 0.1684, 0.1649, 0.0136], ["N", 0.3369, 0.4964, 0.0133], ["N", 0.4998, 0.8329, 0.0139], ["N", 0.5058, 0.3299, 0.0118], ["N", 0.6692, 0.6676, 0.0137], ["N", 0.8311, 0.9991, 0.0124], ["N", 0.6671, 0.1585, 0.0176], ["N", 0.8389, 0.5053, 0.0153], ["N", 0.0012, 0.8313, 0.0121], ["N", 0.0132, 0.342, 0.0145], ["Ga", 0.1667, 0.666, 0.0558], ["Ga", 0.3355, 0.0009, 0.0554], ["Ga", 0.1667, 0.1675, 0.0551], ["Ga", 0.3325, 0.4986, 0.0552], ["Ga", 0.5002, 0.834, 0.0555], ["Ga", 0.5002, 0.3322, 0.0551], ["Ga", 0.6673, 0.6676, 0.0554], ["Ga", 0.8324, 0.0002, 0.0546], ["Ga", 0.6666, 0.1647, 0.0574], ["Ga", 0.8354, 0.5016, 0.0562], ["Ga", 0.9999, 0.8331, 0.0551], ["Ga", 0.0023, 0.3349, 0.0552], ["N", 0.0, 0.5, 0.0691], ["N", 0.1667, 0.8333, 0.0691], ["N", 0.0, 0.0, 0.0691], ["N", 0.1667, 0.3333, 0.0691], ["N", 0.3333, 0.6667, 0.0691], ["N", 0.3333, 0.1667, 0.0691], ["N", 0.5, 0.5, 0.0691], ["N", 0.6667, 0.8333, 0.0691], ["N", 0.5, 0.0, 0.0691], ["N", 0.6667, 0.3333, 0.0691], ["N", 0.8333, 0.6667, 0.0691], ["N", 0.8333, 0.1667, 0.0691], ["Ga", 0.0, 0.5, 0.1109], ["Ga", 0.1667, 0.8333, 0.1109], ["Ga", 0.0, 0.0, 0.1109], ["Ga", 0.1667, 0.3333, 0.1109], ["Ga", 0.3333, 0.6667, 0.1109], ["Ga", 0.3333, 0.1667, 0.1109], ["Ga", 0.5, 0.5, 0.1109], ["Ga", 0.6667, 0.8333, 0.1109], ["Ga", 0.5, 0.0, 0.1109], ["Ga", 0.6667, 0.3333, 0.1109], ["Ga", 0.8333, 0.6667, 0.1109], ["Ga", 0.8333, 0.1667, 0.1109], ["N", 0.1667, 0.6667, 0.1246], ["N", 0.3333, 1.0, 0.1246], ["N", 0.1667, 0.1667, 0.1246], ["N", 0.3333, 0.5, 0.1246], ["N", 0.5, 0.8333, 0.1246], ["N", 0.5, 0.3333, 0.1246], ["N", 0.6667, 0.6667, 0.1246], ["N", 0.8333, 1.0, 0.1246], ["N", 0.6667, 0.1667, 0.1246], ["N", 0.8333, 0.5, 0.1246], ["N", 0.0, 0.8333, 0.1246], ["N", 1.0, 0.3333, 0.1246], ["Ga", 0.1667, 0.6667, 0.1664], ["Ga", 0.3333, 1.0, 0.1664], ["Ga", 0.1667, 0.1667, 0.1664], ["Ga", 0.3333, 0.5, 0.1664], ["Ga", 0.5, 0.8333, 0.1664], ["Ga", 0.5, 0.3333, 0.1664], ["Ga", 0.6667, 0.6667, 0.1664], ["Ga", 0.8333, 1.0, 0.1664], ["Ga", 0.6667, 0.1667, 0.1664], ["Ga", 0.8333, 0.5, 0.1664], ["Ga", 0.0, 0.8333, 0.1664], ["Ga", 1.0, 0.3333, 0.1664], ["N", 0.0, 0.5, 0.1801], ["N", 0.1667, 0.8333, 0.1801], ["N", 0.0, 0.0, 0.1801], ["N", 0.1667, 0.3333, 0.1801], ["N", 0.3333, 0.6667, 0.1801], ["N", 0.3333, 0.1667, 0.1801], ["N", 0.5, 0.5, 0.1801], ["N", 0.6667, 0.8333, 0.1801], ["N", 0.5, 0.0, 0.1801], ["N", 0.6667, 0.3333, 0.1801], ["N", 0.8333, 0.6667, 0.1801], ["N", 0.8333, 0.1667, 0.1801], ["Ga", 0.0, 0.5, 0.2219], ["Ga", 0.1667, 0.8333, 0.2219], ["Ga", 0.0, 0.0, 0.2219], ["Ga", 0.1667, 0.3333, 0.2219], ["Ga", 0.3333, 0.6667, 0.2219], ["Ga", 0.3333, 0.1667, 0.2219], ["Ga", 0.5, 0.5, 0.2219], ["Ga", 0.6667, 0.8333, 0.2219], ["Ga", 0.5, 0.0, 0.2219], ["Ga", 0.6667, 0.3333, 0.2219], ["Ga", 0.8333, 0.6667, 0.2219], ["Ga", 0.8333, 0.1667, 0.2219], ["N", 0.1667, 0.6667, 0.2356], ["N", 0.3333, 1.0, 0.2356], ["N", 0.1667, 0.1667, 0.2356], ["N", 0.3333, 0.5, 0.2356], ["N", 0.5, 0.8333, 0.2356], ["N", 0.5, 0.3333, 0.2356], ["N", 0.6667, 0.6667, 0.2356], ["N", 0.8333, 1.0, 0.2356], ["N", 0.6667, 0.1667, 0.2356], ["N", 0.8333, 0.5, 0.2356], ["N", 0.0, 0.8333, 0.2356], ["N", 1.0, 0.3333, 0.2356], ["H", 0.3333, 1.0, 0.2574], ["H", 0.1667, 0.1667, 0.2574], ["H", 0.3333, 0.5, 0.2574], ["H", 0.5, 0.8333, 0.2574], ["H", 0.6667, 0.6667, 0.2574], ["H", 0.6667, 0.1667, 0.2574], ["H", 0.8333, 0.5, 0.2574], ["H", 0.0, 0.8333, 0.2574], ["H", 1.0, 0.3333, 0.2574], ["O", 0.1019, 0.4408, 0.8156], ["P", 0.3523, 0.1853, 0.6704], ["Al", 0.7909, 0.5683, 0.6603], ["O", 0.149, 0.8523, 0.6383], ["Al", 0.0035, 0.8361, 0.6559], ["Al", 0.6786, 0.237, 0.949], ["O", 0.8412, 0.7731, 0.7826], ["O", 0.0213, 0.1969, 0.8339], ["O", 0.4922, 0.0059, 0.7208], ["Al", 0.3676, 0.5296, 0.9455], ["P", 0.1499, 0.3524, 0.8307], ["O", 0.1911, 0.7856, 0.7709], ["O", 0.5277, 0.5277, 0.9582], ["O", 0.5409, 0.0091, 0.642], ["O", 0.0898, 0.1843, 0.9231], ["O", 0.679, 0.4073, 0.8682], ["O", 0.5928, 0.2161, 0.7535], ["O", 0.8392, 0.1239, 0.6377], ["O", 0.7857, 0.6218, 0.9602], ["Al", 0.3622, 0.1464, 0.8884], ["Al", 0.2685, 0.2281, 0.9336], ["O", 0.3288, 0.523, 0.9086], ["Al", 0.4287, 0.1996, 0.8202], ["Al", 0.9954, 0.1443, 0.6526], ["O", 0.286, 0.1218, 0.9612], ["O", 0.6781, 0.507, 0.7503], ["O", 0.9983, 0.21, 0.688], ["O", 0.4275, 0.8955, 0.8236], ["P", 0.6279, 0.1029, 0.8943], ["O", 0.4084, 0.2368, 0.8562], ["P", 0.3604, 0.4121, 0.7374], ["O", 0.75, 0.132, 0.7361], ["O", 0.3849, 0.2886, 0.7445], ["O", 0.4118, 0.3089, 0.9087], ["Al", 0.6488, 0.9515, 0.9404], ["O", 0.5906, 0.1923, 0.8204], ["Al", 0.7175, 0.2946, 0.8462], ["O", 0.192, 0.4008, 0.8637], ["O", 0.986, 0.1874, 0.9707], ["O", 0.0286, 0.544, 0.9624], ["Al", 0.866, 0.2324, 0.7062], ["O", 0.1345, 0.3049, 0.6408], ["O", 0.2946, 0.6482, 0.6364], ["P", 0.6004, 0.0868, 0.7441], ["Al", 0.1612, 0.9526, 0.9413], ["O", 0.961, 0.0731, 0.787], ["O", 0.0858, 0.9257, 0.7555], ["Al", 0.0161, 0.5433, 0.8145], ["O", 0.2258, 0.0647, 0.9116], ["O", 0.5, 0.2626, 0.6833], ["O", 0.9714, 0.6741, 0.739], ["O", 0.1666, 0.7119, 0.8242], ["O", 0.9497, 0.4089, 0.7143], ["O", 0.4611, 0.5122, 0.867], ["O", 0.655, 0.5428, 0.9124], ["P", 0.8311, 0.8889, 0.7062], ["Al", 0.6546, 0.5645, 0.7123], ["O", 0.0088, 0.982, 0.9575], ["O", 0.9085, 0.5503, 0.7899], ["Al", 0.9366, 0.9366, 0.7632], ["O", 0.9946, 0.6265, 0.8806], ["O", 0.8308, 0.034, 0.9326], ["O", 0.1944, 0.6827, 0.913], ["Al", 0.7569, 0.7451, 0.8178], ["O", 0.4901, 0.5252, 0.635], ["Al", 0.8373, 0.6187, 0.7677], ["O", 0.4753, 0.5052, 0.7163], ["O", 0.0078, 0.0003, 0.6391], ["O", 0.9467, 0.8892, 0.6883], ["Al", 0.1806, 0.6745, 0.9499], ["P", 0.3223, 0.6599, 0.6686], ["O", 0.2677, 0.3597, 0.9594], ["O", 0.6635, 0.8394, 0.638], ["O", 0.8003, 0.3019, 0.9756], ["Al", 0.845, 0.5613, 0.8596], ["O", 0.6001, 0.9592, 0.9045], ["Al", 0.2682, 0.8733, 0.8025], ["O", 0.3504, 0.6605, 0.8639], ["Al", 0.5446, 0.3374, 0.761], ["Al", 0.6839, 0.0036, 0.6575], ["O", 0.5789, 0.6409, 0.8121], ["Al", 0.3442, 0.9297, 0.6974], ["P", 0.3387, 0.5283, 0.8761], ["O", 0.4699, 0.696, 0.677], ["O", 0.062, 0.8106, 0.9165], ["P", 0.6551, 0.517, 0.9442], ["O", 0.7269, 0.2186, 0.9151], ["O", 0.7207, 0.3967, 0.6422], ["O", 0.7757, 0.1066, 0.8129], ["O", 0.8963, 0.9904, 0.7318], ["O", 0.7493, 0.7476, 0.7227], ["O", 0.3057, 0.7787, 0.6801], ["O", 0.3827, 0.4934, 0.7659], ["Al", 0.5378, 0.4206, 0.8833], ["O", 0.2686, 0.2502, 0.6811], ["O", 0.7448, 0.9385, 0.689], ["P", 0.8924, 0.0709, 0.8151], ["O", 0.217, 0.5208, 0.6821], ["O", 0.4874, 0.0972, 0.8944], ["O", 0.745, 0.4586, 0.6978], ["O", 0.2037, 0.8403, 0.9625], ["O", 0.884, 0.441, 0.8406], ["O", 0.2798, 0.3648, 0.8178], ["P", 0.9766, 0.0988, 0.9443], ["Al", 0.6666, 0.2969, 0.675], ["O", 0.5824, 0.0521, 0.9603], ["O", 0.4977, 0.3512, 0.7974], ["O", 0.2174, 0.3642, 0.7253], ["O", 0.3007, 0.0398, 0.8076], ["O", 0.5583, 0.9949, 0.7718], ["O", 0.7255, 0.1798, 0.6812], ["O", 0.9619, 0.659, 0.6768], ["O", 0.3211, 0.6455, 0.9616], ["O", 0.2333, 0.8454, 0.8747], ["O", 0.7012, 0.1472, 0.8655], ["O", 0.3644, 0.189, 0.6381], ["O", 0.852, 0.7041, 0.6347], ["Al", 0.5879, 0.0383, 0.8082], ["O", 0.6774, 0.6184, 0.6761], ["Al", 0.5834, 0.6723, 0.655], ["Al", 0.9341, 0.5495, 0.7059], ["Al", 0.4487, 0.485, 0.7992], ["O", 0.2, 0.8419, 0.7199], ["O", 0.8232, 0.682, 0.8428], ["P", 0.118, 0.7441, 0.896], ["P", 0.1167, 0.8125, 0.7461], ["Al", 0.3058, 0.7779, 0.8494], ["O", 0.8358, 0.9313, 0.83], ["Al", 0.1805, 0.3473, 0.6866], ["O", 0.2888, 0.0365, 0.682], ["O", 0.6208, 0.8136, 0.9611], ["O", 0.6228, 0.3649, 0.9509]]}, "structure_after_r2scan": {"lattice_angstrom": [[9.567, 5.524, 0.0], [-9.567, 5.524, 0.0], [0.0, 0.0, 46.817]], "sites_fractional": [["Ga", 0.0031, 0.5035, 0.5927], ["Ga", 0.1664, 0.8374, 0.6008], ["Ga", 0.0024, 0.9991, 0.5986], ["Ga", 0.1687, 0.3338, 0.6022], ["Ga", 0.3347, 0.6671, 0.5985], ["Ga", 0.336, 0.1679, 0.5987], ["Ga", 0.4982, 0.5029, 0.5982], ["Ga", 0.668, 0.8352, 0.5987], ["Ga", 0.5014, 0.9995, 0.6034], ["Ga", 0.671, 0.3413, 0.6019], ["Ga", 0.8368, 0.6762, 0.5962], ["Ga", 0.831, 0.1627, 0.5988], ["N", 0.1684, 0.6711, 0.5851], ["N", 0.3381, 0.0012, 0.5868], ["N", 0.1695, 0.1694, 0.586], ["N", 0.3263, 0.4974, 0.5851], ["N", 0.5, 0.8352, 0.5857], ["N", 0.505, 0.3371, 0.5862], ["N", 0.6667, 0.6692, 0.5842], ["N", 0.8354, 0.0001, 0.5845], ["N", 0.6678, 0.1723, 0.5875], ["N", 0.8351, 0.504, 0.5856], ["N", 0.0039, 0.8381, 0.5835], ["N", 0.9996, 0.333, 0.5865], ["Ga", 0.1686, 0.6695, 0.5434], ["Ga", 0.3347, 0.9999, 0.545], ["Ga", 0.1672, 0.1672, 0.5444], ["Ga", 0.3316, 0.4991, 0.544], ["Ga", 0.5003, 0.8345, 0.5444], ["Ga", 0.501, 0.3339, 0.5444], ["Ga", 0.6661, 0.6675, 0.5434], ["Ga", 0.8336, 0.9991, 0.5436], ["Ga", 0.6657, 0.167, 0.5452], ["Ga", 0.8316, 0.4998, 0.5433], ["Ga", 0.0013, 0.8348, 0.5432], ["Ga", 0.0004, 0.3314, 0.5439], ["N", 0.0, 0.5, 0.5302], ["N", 0.1667, 0.8333, 0.5302], ["N", 0.0, 0.0, 0.5302], ["N", 0.1667, 0.3333, 0.5302], ["N", 0.3333, 0.6667, 0.5302], ["N", 0.3333, 0.1667, 0.5302], ["N", 0.5, 0.5, 0.5302], ["N", 0.6667, 0.8333, 0.5302], ["N", 0.5, 0.0, 0.5302], ["N", 0.6667, 0.3333, 0.5302], ["N", 0.8333, 0.6667, 0.5302], ["N", 0.8333, 0.1667, 0.5302], ["Ga", 0.0, 0.5, 0.4884], ["Ga", 0.1667, 0.8333, 0.4884], ["Ga", 0.0, 0.0, 0.4884], ["Ga", 0.1667, 0.3333, 0.4884], ["Ga", 0.3333, 0.6667, 0.4884], ["Ga", 0.3333, 0.1667, 0.4884], ["Ga", 0.5, 0.5, 0.4884], ["Ga", 0.6667, 0.8333, 0.4884], ["Ga", 0.5, 0.0, 0.4884], ["Ga", 0.6667, 0.3333, 0.4884], ["Ga", 0.8333, 0.6667, 0.4884], ["Ga", 0.8333, 0.1667, 0.4884], ["N", 0.1667, 0.6667, 0.4747], ["N", 0.3333, 1.0, 0.4747], ["N", 0.1667, 0.1667, 0.4747], ["N", 0.3333, 0.5, 0.4747], ["N", 0.5, 0.8333, 0.4747], ["N", 0.5, 0.3333, 0.4747], ["N", 0.6667, 0.6667, 0.4747], ["N", 0.8333, 1.0, 0.4747], ["N", 0.6667, 0.1667, 0.4747], ["N", 0.8333, 0.5, 0.4747], ["N", 0.0, 0.8333, 0.4747], ["N", 1.0, 0.3333, 0.4747], ["Ga", 0.1667, 0.6667, 0.4329], ["Ga", 0.3333, 1.0, 0.4329], ["Ga", 0.1667, 0.1667, 0.4329], ["Ga", 0.3333, 0.5, 0.4329], ["Ga", 0.5, 0.8333, 0.4329], ["Ga", 0.5, 0.3333, 0.4329], ["Ga", 0.6667, 0.6667, 0.4329], ["Ga", 0.8333, 1.0, 0.4329], ["Ga", 0.6667, 0.1667, 0.4329], ["Ga", 0.8333, 0.5, 0.4329], ["Ga", 0.0, 0.8333, 0.4329], ["Ga", 1.0, 0.3333, 0.4329], ["N", 0.0, 0.5, 0.4192], ["N", 0.1667, 0.8333, 0.4192], ["N", 0.0, 0.0, 0.4192], ["N", 0.1667, 0.3333, 0.4192], ["N", 0.3333, 0.6667, 0.4192], ["N", 0.3333, 0.1667, 0.4192], ["N", 0.5, 0.5, 0.4192], ["N", 0.6667, 0.8333, 0.4192], ["N", 0.5, 0.0, 0.4192], ["N", 0.6667, 0.3333, 0.4192], ["N", 0.8333, 0.6667, 0.4192], ["N", 0.8333, 0.1667, 0.4192], ["Ga", 0.0, 0.5, 0.3774], ["Ga", 0.1667, 0.8333, 0.3774], ["Ga", 0.0, 0.0, 0.3774], ["Ga", 0.1667, 0.3333, 0.3774], ["Ga", 0.3333, 0.6667, 0.3774], ["Ga", 0.3333, 0.1667, 0.3774], ["Ga", 0.5, 0.5, 0.3774], ["Ga", 0.6667, 0.8333, 0.3774], ["Ga", 0.5, 0.0, 0.3774], ["Ga", 0.6667, 0.3333, 0.3774], ["Ga", 0.8333, 0.6667, 0.3774], ["Ga", 0.8333, 0.1667, 0.3774], ["N", 0.1667, 0.6667, 0.3637], ["N", 0.3333, 1.0, 0.3637], ["N", 0.1667, 0.1667, 0.3637], ["N", 0.3333, 0.5, 0.3637], ["N", 0.5, 0.8333, 0.3637], ["N", 0.5, 0.3333, 0.3637], ["N", 0.6667, 0.6667, 0.3637], ["N", 0.8333, 1.0, 0.3637], ["N", 0.6667, 0.1667, 0.3637], ["N", 0.8333, 0.5, 0.3637], ["N", 0.0, 0.8333, 0.3637], ["N", 1.0, 0.3333, 0.3637], ["H", 0.3333, 1.0, 0.3419], ["H", 0.1667, 0.1667, 0.3419], ["H", 0.3333, 0.5, 0.3419], ["H", 0.5, 0.8333, 0.3419], ["H", 0.6667, 0.6667, 0.3419], ["H", 0.6667, 0.1667, 0.3419], ["H", 0.8333, 0.5, 0.3419], ["H", 0.0, 0.8333, 0.3419], ["H", 1.0, 0.3333, 0.3419], ["Ga", 0.9973, 0.498, 0.9995], ["Ga", 0.1705, 0.8324, 0.0014], ["Ga", 0.9948, 0.9981, 0.0002], ["Ga", 0.1629, 0.3243, 0.9966], ["Ga", 0.332, 0.6634, 0.0018], ["Ga", 0.3273, 0.1592, 0.9986], ["Ga", 0.5004, 0.4972, 0.0017], ["Ga", 0.66, 0.8294, 0.999], ["Ga", 0.5065, 0.0013, 0.0003], ["Ga", 0.6803, 0.3287, 0.004], ["Ga", 0.8275, 0.6597, 0.9998], ["Ga", 0.839, 0.1813, 0.9995], ["N", 0.1684, 0.667, 0.0147], ["N", 0.3376, 0.0005, 0.0133], ["N", 0.1639, 0.1625, 0.0133], ["N", 0.3327, 0.495, 0.013], ["N", 0.496, 0.8311, 0.0139], ["N", 0.5019, 0.3281, 0.0115], ["N", 0.6653, 0.6657, 0.0136], ["N", 0.8276, 0.9979, 0.0125], ["N", 0.664, 0.1571, 0.0176], ["N", 0.835, 0.5032, 0.0152], ["N", 0.9972, 0.8298, 0.0118], ["N", 0.0085, 0.3398, 0.0143], ["Ga", 0.1666, 0.6662, 0.0558], ["Ga", 0.335, 0.0007, 0.0552], ["Ga", 0.1662, 0.1671, 0.0551], ["Ga", 0.332, 0.4986, 0.0552], ["Ga", 0.4997, 0.8338, 0.0555], ["Ga", 0.4996, 0.3318, 0.055], ["Ga", 0.6669, 0.6675, 0.0555], ["Ga", 0.8319, 0.0001, 0.0546], ["Ga", 0.6664, 0.1646, 0.0574], ["Ga", 0.8348, 0.5013, 0.0563], ["Ga", 0.9994, 0.8329, 0.055], ["Ga", 0.0016, 0.3344, 0.0552], ["N", 0.0, 0.5, 0.0691], ["N", 0.1667, 0.8333, 0.0691], ["N", 0.0, 0.0, 0.0691], ["N", 0.1667, 0.3333, 0.0691], ["N", 0.3333, 0.6667, 0.0691], ["N", 0.3333, 0.1667, 0.0691], ["N", 0.5, 0.5, 0.0691], ["N", 0.6667, 0.8333, 0.0691], ["N", 0.5, 0.0, 0.0691], ["N", 0.6667, 0.3333, 0.0691], ["N", 0.8333, 0.6667, 0.0691], ["N", 0.8333, 0.1667, 0.0691], ["Ga", 0.0, 0.5, 0.1109], ["Ga", 0.1667, 0.8333, 0.1109], ["Ga", 0.0, 0.0, 0.1109], ["Ga", 0.1667, 0.3333, 0.1109], ["Ga", 0.3333, 0.6667, 0.1109], ["Ga", 0.3333, 0.1667, 0.1109], ["Ga", 0.5, 0.5, 0.1109], ["Ga", 0.6667, 0.8333, 0.1109], ["Ga", 0.5, 0.0, 0.1109], ["Ga", 0.6667, 0.3333, 0.1109], ["Ga", 0.8333, 0.6667, 0.1109], ["Ga", 0.8333, 0.1667, 0.1109], ["N", 0.1667, 0.6667, 0.1246], ["N", 0.3333, 1.0, 0.1246], ["N", 0.1667, 0.1667, 0.1246], ["N", 0.3333, 0.5, 0.1246], ["N", 0.5, 0.8333, 0.1246], ["N", 0.5, 0.3333, 0.1246], ["N", 0.6667, 0.6667, 0.1246], ["N", 0.8333, 1.0, 0.1246], ["N", 0.6667, 0.1667, 0.1246], ["N", 0.8333, 0.5, 0.1246], ["N", 0.0, 0.8333, 0.1246], ["N", 1.0, 0.3333, 0.1246], ["Ga", 0.1667, 0.6667, 0.1664], ["Ga", 0.3333, 1.0, 0.1664], ["Ga", 0.1667, 0.1667, 0.1664], ["Ga", 0.3333, 0.5, 0.1664], ["Ga", 0.5, 0.8333, 0.1664], ["Ga", 0.5, 0.3333, 0.1664], ["Ga", 0.6667, 0.6667, 0.1664], ["Ga", 0.8333, 1.0, 0.1664], ["Ga", 0.6667, 0.1667, 0.1664], ["Ga", 0.8333, 0.5, 0.1664], ["Ga", 0.0, 0.8333, 0.1664], ["Ga", 1.0, 0.3333, 0.1664], ["N", 0.0, 0.5, 0.1801], ["N", 0.1667, 0.8333, 0.1801], ["N", 0.0, 0.0, 0.1801], ["N", 0.1667, 0.3333, 0.1801], ["N", 0.3333, 0.6667, 0.1801], ["N", 0.3333, 0.1667, 0.1801], ["N", 0.5, 0.5, 0.1801], ["N", 0.6667, 0.8333, 0.1801], ["N", 0.5, 0.0, 0.1801], ["N", 0.6667, 0.3333, 0.1801], ["N", 0.8333, 0.6667, 0.1801], ["N", 0.8333, 0.1667, 0.1801], ["Ga", 0.0, 0.5, 0.2219], ["Ga", 0.1667, 0.8333, 0.2219], ["Ga", 0.0, 0.0, 0.2219], ["Ga", 0.1667, 0.3333, 0.2219], ["Ga", 0.3333, 0.6667, 0.2219], ["Ga", 0.3333, 0.1667, 0.2219], ["Ga", 0.5, 0.5, 0.2219], ["Ga", 0.6667, 0.8333, 0.2219], ["Ga", 0.5, 0.0, 0.2219], ["Ga", 0.6667, 0.3333, 0.2219], ["Ga", 0.8333, 0.6667, 0.2219], ["Ga", 0.8333, 0.1667, 0.2219], ["N", 0.1667, 0.6667, 0.2356], ["N", 0.3333, 1.0, 0.2356], ["N", 0.1667, 0.1667, 0.2356], ["N", 0.3333, 0.5, 0.2356], ["N", 0.5, 0.8333, 0.2356], ["N", 0.5, 0.3333, 0.2356], ["N", 0.6667, 0.6667, 0.2356], ["N", 0.8333, 1.0, 0.2356], ["N", 0.6667, 0.1667, 0.2356], ["N", 0.8333, 0.5, 0.2356], ["N", 0.0, 0.8333, 0.2356], ["N", 1.0, 0.3333, 0.2356], ["H", 0.3333, 1.0, 0.2574], ["H", 0.1667, 0.1667, 0.2574], ["H", 0.3333, 0.5, 0.2574], ["H", 0.5, 0.8333, 0.2574], ["H", 0.6667, 0.6667, 0.2574], ["H", 0.6667, 0.1667, 0.2574], ["H", 0.8333, 0.5, 0.2574], ["H", 0.0, 0.8333, 0.2574], ["H", 1.0, 0.3333, 0.2574], ["O", 0.0712, 0.4166, 0.8171], ["P", 0.349, 0.1838, 0.6695], ["Al", 0.7815, 0.5651, 0.6604], ["O", 0.1404, 0.8447, 0.6378], ["Al", 0.997, 0.8309, 0.6555], ["Al", 0.6621, 0.23, 0.9487], ["O", 0.8101, 0.7522, 0.7827], ["O", 0.9983, 0.1741, 0.8345], ["O", 0.4791, 0.9974, 0.7203], ["Al", 0.3521, 0.52, 0.9452], ["P", 0.1243, 0.3302, 0.831], ["O", 0.1845, 0.7668, 0.7674], ["O", 0.5161, 0.5244, 0.9581], ["O", 0.5348, 0.0078, 0.6415], ["O", 0.0777, 0.1798, 0.9226], ["O", 0.651, 0.3899, 0.868], ["O", 0.5786, 0.2063, 0.7529], ["O", 0.8322, 0.1207, 0.6372], ["O", 0.7746, 0.6151, 0.9603], ["Al", 0.3394, 0.1336, 0.8862], ["Al", 0.255, 0.2178, 0.933], ["O", 0.3086, 0.508, 0.9084], ["Al", 0.4009, 0.176, 0.8179], ["Al", 0.9859, 0.1368, 0.652], ["O", 0.2741, 0.1133, 0.9607], ["O", 0.6619, 0.4951, 0.7494], ["O", 0.9894, 0.2034, 0.6871], ["O", 0.4064, 0.8744, 0.8224], ["P", 0.6006, 0.0876, 0.8938], ["O", 0.3668, 0.2025, 0.8528], ["P", 0.3471, 0.4062, 0.7357], ["O", 0.7371, 0.1236, 0.7352], ["O", 0.3716, 0.2816, 0.7415], ["O", 0.3964, 0.2972, 0.9073], ["Al", 0.638, 0.9471, 0.9405], ["O", 0.5667, 0.1749, 0.8196], ["Al", 0.6895, 0.2765, 0.8458], ["O", 0.1717, 0.3795, 0.8639], ["O", 0.9757, 0.1838, 0.9702], ["O", 0.0194, 0.5357, 0.9625], ["Al", 0.8576, 0.2252, 0.7058], ["O", 0.1267, 0.298, 0.6404], ["O", 0.298, 0.6683, 0.6364], ["P", 0.5875, 0.0775, 0.7436], ["Al", 0.1455, 0.9426, 0.9404], ["O", 0.9339, 0.0511, 0.7876], ["O", 0.0595, 0.8982, 0.7605], ["Al", 0.9919, 0.5238, 0.8141], ["O", 0.2084, 0.0554, 0.911], ["O", 0.4947, 0.2602, 0.6831], ["O", 0.9571, 0.6617, 0.7382], ["O", 0.1452, 0.6921, 0.8223], ["O", 0.9399, 0.4018, 0.7132], ["O", 0.4408, 0.4977, 0.867], ["O", 0.643, 0.5404, 0.9128], ["P", 0.8278, 0.8861, 0.7061], ["Al", 0.6443, 0.5609, 0.7123], ["O", 0.9954, 0.9769, 0.9568], ["O", 0.8915, 0.5376, 0.7889], ["Al", 0.9112, 0.9158, 0.7638], ["O", 0.966, 0.6076, 0.8813], ["O", 0.8194, 0.0343, 0.9319], ["O", 0.1714, 0.6667, 0.9125], ["Al", 0.7263, 0.7241, 0.8177], ["O", 0.4827, 0.5304, 0.6348], ["Al", 0.8195, 0.6061, 0.7671], ["O", 0.4661, 0.5065, 0.7161], ["O", 0.0017, 0.9955, 0.6385], ["O", 0.9405, 0.8843, 0.6877], ["Al", 0.1691, 0.6672, 0.9494], ["P", 0.3148, 0.661, 0.6686], ["O", 0.2566, 0.3512, 0.9591], ["O", 0.6583, 0.8397, 0.638], ["O", 0.7884, 0.2963, 0.9743], ["Al", 0.8195, 0.5433, 0.8594], ["O", 0.5813, 0.9487, 0.9051], ["Al", 0.2505, 0.8504, 0.8], ["O", 0.3223, 0.639, 0.8631], ["Al", 0.5261, 0.3249, 0.7595], ["Al", 0.6772, 0.003, 0.6572], ["O", 0.549, 0.6188, 0.812], ["Al", 0.3283, 0.924, 0.6979], ["P", 0.3159, 0.5104, 0.8759], ["O", 0.4631, 0.7008, 0.6773], ["O", 0.0437, 0.7998, 0.9158], ["P", 0.6425, 0.512, 0.9446], ["O", 0.6946, 0.209, 0.914], ["O", 0.7136, 0.3941, 0.642], ["O", 0.7531, 0.09, 0.8135], ["O", 0.8955, 0.9868, 0.7318], ["O", 0.746, 0.7445, 0.7229], ["O", 0.2855, 0.7665, 0.6831], ["O", 0.3606, 0.4779, 0.765], ["Al", 0.5276, 0.4218, 0.8852], ["O", 0.2638, 0.2474, 0.6798], ["O", 0.7407, 0.9348, 0.6891], ["P", 0.8661, 0.0497, 0.8158], ["O", 0.21, 0.5147, 0.6788], ["O", 0.4566, 0.0726, 0.8922], ["O", 0.736, 0.4553, 0.6971], ["O", 0.1906, 0.8326, 0.9615], ["O", 0.8554, 0.4241, 0.8398], ["O", 0.252, 0.3451, 0.8167], ["P", 0.9647, 0.0953, 0.9439], ["Al", 0.6606, 0.2934, 0.6746], ["O", 0.5697, 0.046, 0.9603], ["O", 0.4707, 0.3304, 0.7956], ["O", 0.2072, 0.3624, 0.7226], ["O", 0.285, 0.0174, 0.8032], ["O", 0.5462, 0.9844, 0.7711], ["O", 0.7182, 0.1749, 0.6807], ["O", 0.9541, 0.6522, 0.6762], ["O", 0.312, 0.6408, 0.9608], ["O", 0.2039, 0.8222, 0.8731], ["O", 0.6762, 0.131, 0.8652], ["O", 0.3659, 0.1921, 0.6372], ["O", 0.8436, 0.7005, 0.6347], ["Al", 0.5658, 0.0216, 0.8077], ["O", 0.6686, 0.617, 0.6762], ["Al", 0.5762, 0.6745, 0.6555], ["Al", 0.9235, 0.5422, 0.7054], ["Al", 0.4214, 0.4634, 0.7985], ["O", 0.1786, 0.8568, 0.7194], ["O", 0.7926, 0.6607, 0.8427], ["P", 0.0936, 0.7267, 0.8956], ["P", 0.1002, 0.8007, 0.7461], ["Al", 0.2815, 0.759, 0.8481], ["O", 0.8062, 0.9095, 0.8305], ["Al", 0.1718, 0.3415, 0.6839], ["O", 0.2848, 0.0333, 0.6798], ["O", 0.617, 0.812, 0.9612], ["O", 0.6075, 0.3593, 0.9505]]}, "definitions": "The barrier for holes is the channel's valence edge less the insulator's, and that for electrons is the insulator's conduction edge less the channel's. By our own rule, the glass's valence edge passes over one filled level for every 20 anions, which in oxides usually puts it 0.2 to 0.7 eV under the highest, and with nitrogen can put it further. Its conduction edge passes over up to as many empty levels that are spread over fewer than ten atoms.", "notes_on_the_results": {"known_limit": "Against 12 measured cases on GaN and SiC, ten of this method's conduction edges were within about 0.8 eV, as often high as low. MgO's was about 3 eV too low, and that of an oxide of Al and Ti 1.5 eV too high. So a change in the barrier for electrons between insulators was no better than predicting none. "}, "run_times": ["r²SCAN and HSE06 on the channel's crystal (4 atoms): 11 s on 16 vCPUs (Intel Xeon).", "melt, quench and vibrations of the glass with PET-MAD, 6 runs (112 atoms): 2,508 to 2,716 s each on 4 vCPUs (AMD EPYC).", "r²SCAN relaxation of the glass in the DFT code, 6 runs (112 atoms): 93 to 296 s each on 16 vCPUs (AMD EPYC, Intel Xeon).", "levels of the glass in the DFT code, once with HSE06 and twice with dielectric-dependent PBE0, 6 runs (112 atoms): 156 to 320 s each on 16 vCPUs (AMD EPYC).", "melt and quench of the insulator on the channel with PET-MAD, 10 runs (300 atoms): 800 to 1,832 s each on 16 vCPUs (AMD EPYC, Intel Xeon).", "r²SCAN relaxation of the stack in the DFT code, 10 runs (390 atoms): 252 to 470 s each on 16 vCPUs (AMD EPYC, Intel Xeon)."]}